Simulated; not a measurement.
{"series": "Guests making the same hops into vacancies of amorphous Ni₅₀Ta₅₀, in which only the guest changes", "guest": "Pd", "host": "amorphous Ni₅₀Ta₅₀", "what": "One Pd atom on a site of Ni or Ta, hopping into a vacancy of that site's element beside it. A real glass needn't diffuse by vacancies, which can close up, above all when it's warm.", "method": "Plane-wave PAW DFT in our DFT code, in neutral cells at the host's own lattice, with a Gaussian smearing of 0.1 eV and no vibrational terms. r²SCAN relaxed the atoms to about 0.025 eV/Å, and ran climbing-image elastic bands to 0.06, at the one k-point (¼, ¼, ¼) and without the program's default test that a top has only one unstable direction. Its energies are single points with a search for lower electronic states, on a shifted 2×2×2 mesh, with a smooth cutoff centred on 510 eV, and are extrapolated to no smearing. PBEsol and RPBE have the same structures, scaled to the host's volume in that functional, with no relaxation or search of their own, so a very low barrier can come out negative. They start from r²SCAN's state, or for a foreign guest from V to Ni afresh, with a moment on it.", "search": "The learned potential PET-MAD-S 1.6 tried 96 random vacancies, each with up to three of its nearest like atoms. 76 stayed open at both ends of a hop with a barrier, and each took its easiest such hop. r²SCAN ran 12 of them for the host's own atom, and these are among those that it confirmed. So they aren't a fair sample of all its sites, and probably favour that atom over a guest. A guest starts from that atom's band. The potential also relaxed three bowed paths for it, and r²SCAN ran the lowest that went another way, if that was about as low. Other neighbours' hops, and the vacancy's way back round the guest, weren't tried.", "definitions": "The substitution energy is that of exchanging a host atom for the guest, with both elements as reservoirs. It and the binding count from any lower state to which the host relaxed once its atom was put back (host_settled_by_eV). A vacancy's formation energy is against its own element too. The binding is positive where the guest makes the vacancy cheaper to form. The barrier is the path's top over its start. The activation over the host's own atom is the guest's barrier, less that atom's on the same hop and less the binding. An element's reference is its crystal, relaxed in each functional: face-centred cubic Pd (μB an atom: 0.4 in r²SCAN, 0.2 in PBEsol, 0.4 in RPBE, though the real metal is no magnet); face-centred cubic Ni (μB an atom: 0.7 in r²SCAN, 0.6 in PBEsol, 0.7 in RPBE); body-centred cubic Ta. A rate is (kT/h) exp(−barrier/kT), with that prefactor assumed, for a guest that is already at the start. It ignores the hop back, and so is no rate of diffusion. Neighbours lie within 0.45 Å of the sum of the two covalent radii. Charges and volumes are Bader's, and are null where the program warned of unstable basins at or beside the guest, and for Be, whose charges proved erratic. Moments are Hirshfeld's, and in a host that is otherwise no magnet a small one on the cell alone may be an artefact. atoms_near lists those within 3.6 Å of the guest, by their x, y and z from it in Å. band is at the one k-point, and gives each image's distance of the guest from its start in Å, and its energy in eV. Of the other bands, an unfinished one was usually stopped as too high, so its top is no saddle, and one to no well ends under 0.05 eV below its top. band's_warnings are the program's own codes. estimated_change_at_a_relaxed_volume_eV comes from the pressures and the bulk modulus, and isn't included in any value.", "lab_check": "This missed its check. In 14 cases in glasses of metals alone, changes between guests in the main method's mean activation over the host's own atom were set against those in measured activation energies of diffusion (Hahn et al., 1987; Dörner and Mehrer, 1991; Sharma et al., 1994; Faupel et al., 2003). They were off by a mean of 0.28 eV, or 99% of their measured size, and 3 of the 6 over 0.3 eV had the right sign. No barrier, binding, substitution energy or vacancy's energy was checked by itself.", "known_errors": "Sites differ, and one guest's barriers in one host scatter by a median 60% of their mean. A missed path leaves a barrier too high. Twice as many bowed paths from another seed moved 48 barriers by a mean of 0.000 eV (0.0% of their mean size). Going from the one k-point to the mesh moved 1309 barriers of voids and vacancies by a mean of 0.05 eV (5% of their mean size), and a 3×3×3 mesh then moved 16 voids' barriers by a mean of 0.02 eV (1% of their mean size). VASP's r²SCAN, on the same structures, differed from 23 barriers by a mean of 0.005 eV (0.5% of their mean size). The test of a top's order left 13 voids' barriers unchanged, 12 of them in metallic glasses. Three more, in trial cells of nitrides, gave no comparison, as the repeat found a lower start. No larger cell was tried.", "the_host": {"cells": "3 periodic cells with no surface, chosen from four or five for a low energy and no strong Bragg peak, though so small a cell can be partly ordered or demixed. Learned potentials quenched them from the melt (NEP89, under 1 GPa, at about 2 and 8 K/ps). The learned PET-MAD-S 1.6 annealed each briefly and kept whichever of 450 or more local disturbances, swaps of unlike atoms among them, lowered it, and r²SCAN relaxed it to about zero stress. Such a glass can still settle further, and a deposited film can be more porous, less pure or crystalline.", "atoms_in_a_cell": {"Ni": 50, "Ta": 50}, "in_r²SCAN_without_spin": {"density_g_cm3": 13.91, "one_cell's_rough_bulk_modulus_GPa": 230, "states_at_the_Fermi_level_per_eV_and_atom": 0.83, "mean_Bader_charges_e": {"Ni": -0.81, "Ta": 0.81}}}, "over_the_hops": {"on_Ni_sites": {"substitution_energy_eV": {"count": 2, "mean": {"r²SCAN": 0.22, "PBEsol": 0.17, "RPBE": 0.19}, "r²SCAN's_range": [0.14, 0.29], "r²SCAN's_standard_error": 0.07, "methods'_agreement_beyond_0.05_eV": {"on_each_member's_sign": {"agree": 2, "disagree": 0}, "on_each_pair's_order": {"agree": 1, "disagree": 0}}}, "binding_to_the_vacancy_eV": {"count": 2, "mean": {"r²SCAN": 0.2, "PBEsol": 0.18, "RPBE": 0.18}, "r²SCAN's_range": [0.1, 0.29], "r²SCAN's_standard_error": 0.09, "methods'_agreement_beyond_0.05_eV": {"on_each_member's_sign": {"agree": 2, "disagree": 0}, "on_each_pair's_order": {"agree": 1, "disagree": 0}}}, "barrier_eV": {"count": 2, "mean": {"r²SCAN": 1.51, "PBEsol": 1.51, "RPBE": 1.35}, "r²SCAN's_range": [0.75, 2.28], "r²SCAN's_standard_error": 0.77, "methods'_agreement_beyond_0.05_eV": {"on_each_member's_sign": {"agree": 2, "disagree": 0}, "on_each_pair's_order": {"agree": 1, "disagree": 0}}}, "activation_over_the_host's_own_atom_eV": {"count": 2, "mean": {"r²SCAN": -0.21, "PBEsol": -0.16, "RPBE": -0.18}, "r²SCAN's_range": [-0.47, 0.06], "r²SCAN's_standard_error": 0.26, "methods'_agreement_beyond_0.05_eV": {"on_each_member's_sign": {"agree": 1, "disagree": 0, "too_close_to_tell": 1}, "on_each_pair's_order": {"agree": 1, "disagree": 0}}}}, "on_Ta_sites": {"substitution_energy_eV": {"count": 2, "mean": {"r²SCAN": -0.46, "PBEsol": -0.57, "RPBE": -0.48}, "r²SCAN's_range": [-0.6, -0.33], "r²SCAN's_standard_error": 0.14, "methods'_agreement_beyond_0.05_eV": {"on_each_member's_sign": {"agree": 2, "disagree": 0}, "on_each_pair's_order": {"agree": 1, "disagree": 0}}}, "binding_to_the_vacancy_eV": {"count": 2, "mean": {"r²SCAN": -0.21, "PBEsol": -0.22, "RPBE": -0.15}, "r²SCAN's_range": [-0.29, -0.13], "r²SCAN's_standard_error": 0.08, "methods'_agreement_beyond_0.05_eV": {"on_each_member's_sign": {"agree": 2, "disagree": 0}, "on_each_pair's_order": {"agree": 1, "disagree": 0}}}, "barrier_eV": {"count": 2, "mean": {"r²SCAN": 0.4, "PBEsol": 0.39, "RPBE": 0.36}, "r²SCAN's_range": [0.36, 0.44], "r²SCAN's_standard_error": 0.04, "methods'_agreement_beyond_0.05_eV": {"on_each_member's_sign": {"agree": 2, "disagree": 0}, "on_each_pair's_order": {"agree": 1, "disagree": 0}}}, "activation_over_the_host's_own_atom_eV": {"count": 2, "mean": {"r²SCAN": 0.41, "PBEsol": 0.48, "RPBE": 0.3}, "r²SCAN's_range": [0.24, 0.58], "r²SCAN's_standard_error": 0.17, "methods'_agreement_beyond_0.05_eV": {"on_each_member's_sign": {"agree": 2, "disagree": 0}, "on_each_pair's_order": {"agree": 1, "disagree": 0}}}}}, "hops": [{"hop": 1, "cell": 1, "between_sites_of": "Ni", "barrier_eV": {"r²SCAN": 0.75, "PBEsol": 0.69, "RPBE": 0.67}, "end_over_start_eV": {"r²SCAN": 0.45, "PBEsol": 0.41, "RPBE": 0.4}, "substitution_energy_eV": {"r²SCAN": 0.29, "PBEsol": 0.24, "RPBE": 0.25}, "binding_to_the_vacancy_eV": {"r²SCAN": 0.29, "PBEsol": 0.27, "RPBE": 0.25}, "activation_over_the_host's_own_atom_eV": {"r²SCAN": -0.47, "PBEsol": -0.45, "RPBE": -0.41}, "barrier_of_the_host's_own_atom_eV": {"r²SCAN": 0.93, "PBEsol": 0.86, "RPBE": 0.83}, "vacancy's_formation_energy_with_no_guest_eV": {"r²SCAN": 1.58, "PBEsol": 1.68, "RPBE": 1.55}, "log10_of_the_hop's_rate_per_s": {"100 °C": {"r²SCAN": 2.8, "PBEsol": 3.6, "RPBE": 3.8, "spread": 1.0}, "400 °C": {"r²SCAN": 7.5, "PBEsol": 8.0, "RPBE": 8.1, "spread": 0.6}}, "in_r²SCAN": {"with_no_vacancy": {"distance_from_the_site_Å": 0.1, "neighbours": {"Ni": {"count": 2, "shortest_Å": 2.46, "mean_Å": 2.49}, "Ta": {"count": 9, "shortest_Å": 2.59, "mean_Å": 2.83}}, "charge_e": -1.27, "volume_Å³": 17.7, "moment_μB": 0.0}, "at_the_start": {"neighbours": {"Ni": {"count": 1, "shortest_Å": 2.58, "mean_Å": 2.58}, "Ta": {"count": 8, "shortest_Å": 2.54, "mean_Å": 2.77}}, "charge_e": -1.32, "volume_Å³": 19.7, "moment_μB": 0.0, "atoms_near": "Ta -0.09 -2.48 0.54; Ta 0.02 0.86 -2.41; Ni -0.47 1.44 2.10; Ta -2.28 -0.32 1.37; Ta 1.89 0.23 2.00; Ta 2.49 0.84 -0.94; Ta -2.00 2.01 -0.16; Ta 0.99 2.73 0.17; Ta 1.42 -1.76 -2.05; Ni 3.04 -1.55 0.21; Ta -0.21 -1.34 3.28"}, "at_the_top": {"neighbours": {"Ta": {"count": 10, "shortest_Å": 2.52, "mean_Å": 2.97}}, "charge_e": -1.17, "volume_Å³": 20.2, "moment_μB": 0.0, "atoms_near": "Ta 0.71 1.27 -2.05; Ta 0.61 -2.02 1.41; Ta -1.66 0.06 2.12; Ta -1.38 2.37 0.49; Ta 2.08 -1.38 -1.48; Ta -2.68 0.01 -1.45; Ta 2.95 1.11 -0.24; Ta -2.12 -2.37 0.02; Ni 0.44 -3.06 -0.86; Ni 0.14 1.79 2.78; Ta -0.96 -1.91 -2.64; Ta 1.55 3.02 0.85; Ni -1.46 2.44 -2.18"}, "moving_most_across_the_top": "the guest", "at_the_end": {"neighbours": {"Ni": {"count": 1, "shortest_Å": 2.73, "mean_Å": 2.73}, "Ta": {"count": 8, "shortest_Å": 2.51, "mean_Å": 2.76}}, "charge_e": -1.27, "volume_Å³": 19.7, "moment_μB": 0.0}, "jump_Å": 1.73, "neighbours_left_behind": 4, "other_atoms_that_moved_over_1_Å": [], "band": [[0.0, 0.0], [0.2, 0.12], [0.6, 0.45], [1.0, 0.75], [1.4, 0.64], [1.6, 0.54], [1.7, 0.51]], "moved_with_spin": false, "rise_in_the_cell's_pressure_from_start_to_top_GPa": -0.16, "estimated_change_at_a_relaxed_volume_eV": {"barrier": 0.0}}}, {"hop": 2, "cell": 1, "between_sites_of": "Ni", "barrier_eV": {"r²SCAN": 2.28, "PBEsol": 2.34, "RPBE": 2.03}, "end_over_start_eV": {"r²SCAN": 1.58, "PBEsol": 1.72, "RPBE": 1.45}, "substitution_energy_eV": {"r²SCAN": 0.14, "PBEsol": 0.09, "RPBE": 0.14}, "binding_to_the_vacancy_eV": {"r²SCAN": 0.1, "PBEsol": 0.08, "RPBE": 0.11}, "activation_over_the_host's_own_atom_eV": {"r²SCAN": 0.06, "PBEsol": 0.12, "RPBE": 0.05}, "barrier_of_the_host's_own_atom_eV": {"r²SCAN": 2.12, "PBEsol": 2.13, "RPBE": 1.87}, "vacancy's_formation_energy_with_no_guest_eV": {"r²SCAN": 0.81, "PBEsol": 0.81, "RPBE": 0.8}, "log10_of_the_hop's_rate_per_s": {"100 °C": {"r²SCAN": -17.9, "PBEsol": -18.7, "RPBE": -14.5, "spread": 4.2}, "400 °C": {"r²SCAN": -3.9, "PBEsol": -4.3, "RPBE": -2.1, "spread": 2.2}}, "in_r²SCAN": {"with_no_vacancy": {"distance_from_the_site_Å": 0.2, "neighbours": {"Ni": {"count": 6, "shortest_Å": 2.45, "mean_Å": 2.6}, "Ta": {"count": 7, "shortest_Å": 2.62, "mean_Å": 2.93}}, "charge_e": -0.9, "volume_Å³": 16.5, "moment_μB": 0.0}, "at_the_start": {"neighbours": {"Ni": {"count": 5, "shortest_Å": 2.46, "mean_Å": 2.59}, "Ta": {"count": 7, "shortest_Å": 2.58, "mean_Å": 2.88}}, "charge_e": -1.05, "volume_Å³": 17.6, "moment_μB": 0.0, "atoms_near": "Ni -2.40 -0.37 0.43; Ni 1.02 -1.70 -1.58; Ni 2.47 0.27 -0.66; Ta -0.93 1.38 1.97; Ta 1.44 -1.84 1.12; Ni -1.78 1.66 -0.90; Ta 0.87 0.84 -2.44; Ni -1.62 -0.22 -2.26; Ta 1.95 1.32 1.73; Ta -1.26 -2.59 -1.04; Ta 0.65 3.00 -0.23; Ta -1.35 -2.17 1.94"}, "at_the_top": {"neighbours": {"Ni": {"count": 2, "shortest_Å": 2.61, "mean_Å": 2.68}, "Ta": {"count": 8, "shortest_Å": 2.43, "mean_Å": 2.92}}, "charge_e": -1.0, "volume_Å³": 18.4, "moment_μB": 0.0, "atoms_near": "Ta -1.45 1.95 0.04; Ta 1.48 -1.94 -0.34; Ni -2.26 -0.32 -1.28; Ta 2.02 1.73 0.31; Ta -1.49 -2.20 0.47; Ni 1.91 0.64 -1.87; Ta -0.59 -0.41 2.82; Ni 0.63 -1.18 -2.84; Ta 2.24 -0.43 2.20; Ni 0.56 -2.59 1.96; Ni 3.40 -0.47 -0.04; Ta -3.12 -0.34 1.51; Ta 0.33 2.20 2.71"}, "moving_most_across_the_top": "the guest", "at_the_end": {"neighbours": {"Ni": {"count": 2, "shortest_Å": 2.74, "mean_Å": 2.79}, "Ta": {"count": 8, "shortest_Å": 2.46, "mean_Å": 2.71}}, "charge_e": -1.42, "volume_Å³": 18.7, "moment_μB": 0.0}, "jump_Å": 2.36, "neighbours_left_behind": 7, "other_atoms_that_moved_over_1_Å": [], "band": [[0.0, 0.0], [0.1, 0.05], [0.3, 0.3], [0.7, 1.16], [1.0, 1.85], [1.6, 2.25], [2.1, 1.94], [2.4, 1.74], [2.4, 1.62]], "moved_with_spin": false, "rise_in_the_cell's_pressure_from_start_to_top_GPa": 0.96, "estimated_change_at_a_relaxed_volume_eV": {"barrier": 0.01}}}, {"hop": 3, "cell": 2, "between_sites_of": "Ta", "barrier_eV": {"r²SCAN": 0.36, "PBEsol": 0.33, "RPBE": 0.31}, "end_over_start_eV": {"r²SCAN": -0.11, "PBEsol": -0.1, "RPBE": -0.08}, "substitution_energy_eV": {"r²SCAN": -0.6, "PBEsol": -0.69, "RPBE": -0.59}, "binding_to_the_vacancy_eV": {"r²SCAN": -0.13, "PBEsol": -0.13, "RPBE": -0.08}, "activation_over_the_host's_own_atom_eV": {"r²SCAN": 0.24, "PBEsol": 0.28, "RPBE": 0.14}, "barrier_of_the_host's_own_atom_eV": {"r²SCAN": 0.25, "PBEsol": 0.17, "RPBE": 0.26}, "vacancy's_formation_energy_with_no_guest_eV": {"r²SCAN": 1.51, "PBEsol": 1.63, "RPBE": 1.46}, "log10_of_the_hop's_rate_per_s": {"100 °C": {"r²SCAN": 8.1, "PBEsol": 8.5, "RPBE": 8.7, "spread": 0.6}, "400 °C": {"r²SCAN": 10.5, "PBEsol": 10.7, "RPBE": 10.8, "spread": 0.3}}, "in_r²SCAN": {"with_no_vacancy": {"distance_from_the_site_Å": 0.2, "neighbours": {"Ni": {"count": 4, "shortest_Å": 2.53, "mean_Å": 2.71}, "Ta": {"count": 9, "shortest_Å": 2.57, "mean_Å": 2.97}}, "charge_e": -1.0, "volume_Å³": 17.7, "moment_μB": 0.0}, "at_the_start": {"neighbours": {"Ni": {"count": 4, "shortest_Å": 2.53, "mean_Å": 2.73}, "Ta": {"count": 8, "shortest_Å": 2.67, "mean_Å": 3.0}}, "charge_e": -0.84, "volume_Å³": 19.2, "moment_μB": 0.0, "atoms_near": "Ni -1.33 -2.16 -0.01; Ni -2.03 1.17 -1.21; Ta -0.29 2.65 -0.16; Ni 2.01 1.80 -0.33; Ta 2.72 -0.60 -0.26; Ta -1.49 -0.69 2.31; Ta 1.17 0.34 2.65; Ta 1.07 -2.30 1.48; Ta 0.83 -2.12 -1.88; Ni -2.42 1.46 1.13; Ta -1.90 -1.33 -2.43; Ta -3.46 -0.67 -0.18"}, "at_the_top": {"neighbours": {"Ni": {"count": 4, "shortest_Å": 2.61, "mean_Å": 2.76}, "Ta": {"count": 5, "shortest_Å": 2.66, "mean_Å": 2.88}}, "charge_e": -0.68, "volume_Å³": 19.3, "moment_μB": 0.0, "atoms_near": "Ni -2.32 1.19 -0.08; Ta 0.74 -2.32 -1.05; Ni 1.90 1.73 0.70; Ta -0.45 2.50 0.96; Ni -1.47 -2.09 0.95; Ta 2.58 -0.68 0.67; Ta -2.08 -1.40 -1.45; Ni 1.78 -0.22 -2.48; Ni -1.85 0.71 -2.58; Ni -1.18 2.76 -1.48; Ta 0.82 -2.28 2.34; Ni -0.22 -0.96 -3.36"}, "moving_most_across_the_top": "the guest", "at_the_end": {"neighbours": {"Ni": {"count": 6, "shortest_Å": 2.58, "mean_Å": 2.7}, "Ta": {"count": 6, "shortest_Å": 2.76, "mean_Å": 2.9}}, "charge_e": -0.71, "volume_Å³": 18.3, "moment_μB": 0.0}, "jump_Å": 1.93, "neighbours_left_behind": 6, "other_atoms_that_moved_over_1_Å": [], "band": [[0.0, 0.0], [0.2, 0.04], [0.7, 0.2], [1.0, 0.28], [1.4, 0.15], [1.7, -0.08], [1.9, -0.19]], "moved_with_spin": false, "rise_in_the_cell's_pressure_from_start_to_top_GPa": -0.15, "estimated_change_at_a_relaxed_volume_eV": {"barrier": -0.01}}}, {"hop": 4, "cell": 3, "between_sites_of": "Ta", "barrier_eV": {"r²SCAN": 0.44, "PBEsol": 0.46, "RPBE": 0.41}, "end_over_start_eV": {"r²SCAN": -0.48, "PBEsol": -0.53, "RPBE": -0.45}, "substitution_energy_eV": {"r²SCAN": -0.33, "PBEsol": -0.45, "RPBE": -0.36}, "binding_to_the_vacancy_eV": {"r²SCAN": -0.29, "PBEsol": -0.32, "RPBE": -0.21}, "activation_over_the_host's_own_atom_eV": {"r²SCAN": 0.58, "PBEsol": 0.68, "RPBE": 0.45}, "barrier_of_the_host's_own_atom_eV": {"r²SCAN": 0.15, "PBEsol": 0.1, "RPBE": 0.17}, "vacancy's_formation_energy_with_no_guest_eV": {"r²SCAN": 2.99, "PBEsol": 3.06, "RPBE": 2.75}, "log10_of_the_hop's_rate_per_s": {"100 °C": {"r²SCAN": 6.9, "PBEsol": 6.7, "RPBE": 7.3, "spread": 0.6}, "400 °C": {"r²SCAN": 9.8, "PBEsol": 9.7, "RPBE": 10.0, "spread": 0.3}}, "in_r²SCAN": {"with_no_vacancy": {"distance_from_the_site_Å": 0.1, "neighbours": {"Ni": {"count": 5, "shortest_Å": 2.48, "mean_Å": 2.68}, "Ta": {"count": 7, "shortest_Å": 2.71, "mean_Å": 2.87}}, "charge_e": -0.88, "volume_Å³": 17.2, "moment_μB": 0.0}, "at_the_start": {"neighbours": {"Ni": {"count": 5, "shortest_Å": 2.49, "mean_Å": 2.64}, "Ta": {"count": 7, "shortest_Å": 2.74, "mean_Å": 3.0}}, "charge_e": -0.69, "volume_Å³": 18.6, "moment_μB": 0.0, "atoms_near": "Ni 1.23 1.64 1.41; Ni -1.48 -0.69 -1.96; Ni 0.05 -2.45 -0.84; Ta 1.79 -1.82 1.02; Ta -2.74 -0.29 0.33; Ni 0.59 2.61 -0.77; Ni 0.18 0.97 -2.62; Ta -1.25 2.01 1.62; Ta -1.83 1.99 -1.38; Ta -0.93 -2.49 1.57; Ta 0.53 -0.05 3.04; Ta 0.65 -1.35 -3.04; Ni -2.17 -0.51 2.62"}, "at_the_top": {"neighbours": {"Ni": {"count": 6, "shortest_Å": 2.49, "mean_Å": 2.7}, "Ta": {"count": 4, "shortest_Å": 2.61, "mean_Å": 3.09}}, "charge_e": -0.41, "volume_Å³": 19.2, "moment_μB": 0.0, "atoms_near": "Ni 0.16 1.73 1.78; Ni -0.90 -2.40 -0.37; Ta 0.93 -1.90 1.53; Ni -0.81 1.07 -2.26; Ni -0.41 2.70 -0.38; Ni -2.35 -0.58 -1.42; Ni 1.49 -2.28 -1.04; Ta -0.30 -1.28 -2.61; Ni 2.14 2.41 0.54; Ta 2.47 0.47 2.25; Ni 3.16 -1.22 0.56; Ta -0.41 0.00 3.43; Ta -2.81 2.04 -0.94"}, "moving_most_across_the_top": "the guest", "at_the_end": {"neighbours": {"Ni": {"count": 8, "shortest_Å": 2.65, "mean_Å": 2.76}, "Ta": {"count": 6, "shortest_Å": 2.91, "mean_Å": 3.06}}, "charge_e": -0.53, "volume_Å³": 18.4, "moment_μB": 0.0}, "jump_Å": 2.57, "neighbours_left_behind": 7, "other_atoms_that_moved_over_1_Å": [], "band": [[0.0, 0.0], [0.6, 0.29], [1.1, 0.49], [1.6, 0.28], [1.9, -0.04], [2.4, -0.39], [2.6, -0.46]], "moved_with_spin": false, "rise_in_the_cell's_pressure_from_start_to_top_GPa": -0.08, "estimated_change_at_a_relaxed_volume_eV": {"barrier": 0.0}}}], "run_times": ["r²SCAN relaxations and elastic bands in our DFT code, for a hop into a vacancy, 7 runs (99 atoms): 30 to 48 s each on one H100.", "searches for lower electronic states, and single points in r²SCAN, PBEsol and RPBE, in our DFT code, 6 runs (99 to 100 atoms): 58 to 183 s each on one H200.", "a search for paths on the learned potential PET-MAD-S 1.6, 4 runs (99 atoms): 395 to 537 s each on 4 vCPUs (AMD EPYC).", "searches for lower electronic states, and single points in r²SCAN, PBEsol and RPBE, in our DFT code, 9 runs (99 to 100 atoms): 56 to 214 s each on one H100.", "r²SCAN relaxations in our DFT code, of a guest on the host's site, 4 runs (100 atoms): 297 to 333 s each on 8 vCPUs (AMD EPYC 9755, Intel Xeon 6975P-C).", "r²SCAN relaxations and elastic bands in our DFT code, for a hop into a vacancy (99 atoms): 27 s on one H200.", "r²SCAN relaxation of an element's crystal in our DFT code, 3 runs (1 atoms): 7 to 11 s each on 8 vCPUs (AMD EPYC).", "PBEsol relaxation of an element's crystal in our DFT code, 3 runs (1 atoms): 7 to 9 s each on 8 vCPUs (AMD EPYC).", "RPBE relaxation of an element's crystal in our DFT code, 3 runs (1 atoms): 8 to 9 s each on 8 vCPUs (AMD EPYC)."]}